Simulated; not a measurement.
{"formula": "ZrCu3Ga", "space_group": "P2_1/m", "property": "plasma frequency and Fermi velocity", "method": {"name": "r²SCAN", "program": "The DFT code and BoltzTraP2 26.3.1", "known_error": "In our tests on 28 metals, its plasma frequencies missed the measured ones by 13% in the median and were mostly too high, most of all in the magnets Fe and FeSn, at 1.7 and 2.6 times the measured."}, "notes": ["BoltzTraP2 interpolated the bands from 1048 irreducible k-points. The sums over the Fermi surface are at 300 K, without spin–orbit coupling. The plasma frequency is Drude's, unscreened. All electrons are taken to have one mean free path λ, which isn't calculated. Correlations that make electrons heavier are left out."], "values": {"plasma_frequency_eV": 3.9, "rms_fermi_velocity_1e5_m_per_s": 4.15, "resistivity_times_mean_free_path_1e-16_ohm_m2": 14.7, "lowest_plasma_frequency_eV": 2.83, "highest_plasma_frequency_eV": 4.99, "resistivity_times_mean_free_path_along_best_axis_1e-16_ohm_m2": 9.27, "resistivity_times_mean_free_path_along_worst_axis_1e-16_ohm_m2": 25.0}, "structure": {"cell": {"a": 5.707, "b": 4.077, "c": 6.609, "beta": 110.54}, "sites": [["Zr", "2e", 0.1697, 0.25, 0.1973], ["Cu", "2e", 0.1651, 0.25, 0.7758], ["Cu", "2e", 0.4992, 0.25, 0.6239], ["Cu", "2e", 0.636, 0.25, 0.021], ["Ga", "2e", 0.7937, 0.25, 0.4333]], "relaxed_in": "r²SCAN", "starting_structure": "a calculated one from the Alexandria database"}, "ground_state": {"method": "r²SCAN", "program": "dft", "energy_above_hull_meV_per_atom": 97, "magnetic_order": "none"}, "notes_on_the_results": {"notes": ["The plasma frequency is 4.99 eV along b, 3.58 at 2° from a and 2.83 at 2° from the normal to the ab plane, with a root mean square of 3.90. On their own k-mesh, these sums have 0.49 states per eV and atom at the Fermi level.", "The resistivity times λ is 9.27 × 10⁻¹⁶ Ω m² along b, 17.7 at 6° from a and 25.0 at 6° from the normal to the ab plane, with a harmonic mean of 14.7."]}, "run_times": {"this_property": ["r²SCAN single point with band energies, 6 runs (10 atoms, 300 k-points): from 15 s (bands at 144 k-points) to 34 s (bands at 524 k-points) on 16 vCPUs (Intel Xeon), summing to 2.6 min.", "BoltzTraP2, band interpolation and Boltzmann transport, 3 runs (10 atoms, 7 bands): from 4 s (144 irreducible k-points) to 7 s (1,048 irreducible k-points) on 4 vCPUs (AMD EPYC), summing to 15 s.", "Together these used 42 vCPU-minutes."]}}